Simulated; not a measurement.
{"subject": "A step of wet etching: the Si–H bond of Si(OSiH₃)₃–H, attacked in water by HF₂⁻, with 3 further water molecules", "context": "The cluster is a free molecule that stands for one site of silicon's native oxide, with no lattice to hold it. The etchant is met in buffered and dilute HF. Clusters and etchants are crossed systematically, so this needn't be a workable etch, and one step's rate isn't a film's etch rate.", "cluster_smiles": "[SiH3]O[Si:1](O[SiH3])(O[SiH3])[H:2]", "etchant_smiles": "[F-:3].F", "numbered_atoms": "1 is the centre, 2 leaves it, and 3 or an atom like it attacks. Protons on N, O, S and halogens are free to move, so the names are of the starting forms.", "total_charge": -1, "method": {"search": "A learned potential (OrbMol-v2), with a correction for the solvent that we fitted to DFT, searched at random for the complexes, intermediates and saddles, with protons passing directly or by way of the other molecules. It kept only paths on which the named etchant breaks the named bond, though a water may bind the centre too, and which leave the cluster's other bonds whole. So an attack by another of the molecules, on another bond or on a capping group may be faster. Most of that search ran on a quicker network that we taught to copy the potential, which then refined the lowest. All structures are closed shells, so no path by way of radicals, or of the solid's own electrons and holes, was searched.", "structures_and_vibrations": "B3LYP-D4 in PySCF, in a C-PCM continuum of water with SMD's radii (but at least 2 Å for metals), then converged the lowest candidates, followed each saddle downhill to both its ends by relaxations in short steps, and gave the vibrations, by differences of its forces. Its basis is def2-SVP on H to F, and def2-TZVP on heavier atoms without the main groups' f functions, with diffuse functions on N, chalcogens and halogens. Every structure, vibration and energy here is from DFT or beyond. ", "energies": "Final energies are single points by PySCF, in the def2-TZVPD basis with density fitting, in SMD's continuum of water at 25 °C, with SMD18's radii for Br and I and at least 2 Å for each metal. Elements past Kr have def2's scalar-relativistic core potentials, and there is no other relativity, no spin–orbit coupling and no counterpoise correction. The second continuum is C-PCM, with 1.2 times the van der Waals radii (1.32 Å for H, and at least 2.4 Å for metals) and no surface tensions. The values in a vacuum are on the same structures. There most ions with two or more negative charges don't bind their last electrons, which only the basis holds in. CCSD(T) is a composite estimate of its basis limit in a vacuum, with ωB97M-V's solvation energy added: Hartree–Fock in quadruple zeta, MP2's correlation extrapolated from triple and quadruple zeta (both by PySCF), and Psi4's DLPNO-CCSD(T) less its local MP2 in triple zeta, with its normal cut-offs, but for a tight one on pairs and looser ones on triples. The bases are jun-cc-pV(n+d)Z for H, B to F and Al to Cl, cc-pwCVnZ for the d block, and aug-cc-pwCVnZ less its highest diffuse shell for the heavier p block, with core potentials from Cu on. The d block's outer cores and the heavier p block's d shells are correlated, and other cores are frozen. On 14 small reactions of ours, the local approximation was 0.014 eV (0.6% of their mean size) from canonical CCSD(T) on average, and at most 0.04 eV (3%), and bound every complex a little too weakly.", "charges_and_bond_orders": "Charges, Wiberg's bond orders (both in intrinsic atomic orbitals) and frontier levels are ωB97M-V's in SMD. Atoms are numbered by their lines in that point's own structure, and angles are in degrees.", "free_energies": "A free energy adds to each method's energy the zero-point and thermal terms of a rigid rotor and harmonic oscillator, with Grimme's free-rotor entropy for soft modes, at 1 mol/L. Each state is the lowest arrangement that was found for it, with no symmetry number or entropy of conformers, so values are for one bond. Changes of conformer and of hydrogen bonds, the moves of protons away from an intermediate's centre or within the reactants' and products' complexes, and a metal's uptake of water are all taken to be fast.", "barriers_and_rates": "The barrier is the largest rise in free energy along the path, from the separate reactants, their complex, or any intermediate that is reached before that rise's top. B3LYP-D4, with estimated thermal terms, judges which minima off the path are so reached. But where such a minimum seemed deep enough to raise the barrier, and its way in lay within about 30 kJ/mol of that top, ωB97M-V at 25 °C settles it for all methods. Every method's barrier is along the path that is lowest by ωB97M-V, which needn't be its own lowest. Rates are Eyring's, with no tunnelling or recrossing. The continuum is that of pure water at 25 °C at every temperature, which is a rough stand-in for a hot or concentrated bath, and its own entropy is counted in the energy. Bringing molecules together costs a gas's entropy here, so a barrier from the separate reactants probably grows too fast with temperature, by roughly 15 kJ/mol in 100 K, and these rates give no reliable activation energy."}, "known_errors": "These calculations missed their check against measurements, in every method. On 31 measured rates of molecules in water, ωB97M-V's barriers are 13 kJ/mol (17%) off on average, which is over a hundredfold in rate. It orders 49 of 53 clearly different pairs of molecules' rates rightly, but its differences are about as far off as the measured ones are large. Against 19 etch rates of Si, Ge and their compounds, each taken as one site's barrier, it's 27 kJ/mol (30%) off, and orders only 16 of 21 clear pairs rightly, so it doesn't predict selectivities. Its 22 activation energies are 30 kJ/mol (51%) too low on average. No molecule tested an oxidation, fluoride's attack on Si, or any bond of Si or Ge but Si–O, and nothing tested HfO₂, ZrO₂, a low-k film or any III–V compound but AlN. For Si–Si and Si–H bonds, ωB97M-V's barriers are 4 kJ/mol (5%) off on average against five etch rates of silicon, in baths with no oxidant. In our own tests, three new searches in place of the one, with an earlier and less thorough way of following them up, moved 102 barriers by 4 kJ/mol (6%) on average, 13 of them by over 10, and by at most 26. Converging and vibrating the structures again in a triple-zeta basis on every atom moved 21 smaller cases' barriers by 1.2 kJ/mol (1.4%) on average, and by at most 4. The forces leave out the grid's response. Adding it, on a finer grid, moved 34 structures' free energies by 0.3 kJ/mol on average (0.4% of a typical barrier), and by at most 3.", "separate_reactants": {"about": "The zero of every level is the cluster alone at 1 mol/L, and the etchant together with its waters at 1 mol/L, each in the continuum. The etchant's waters are arranged as in a further search, for forms with fewer hydrogen bonds, whose softer vibrations lower the free energy. ", "cluster": {"centre": "Si3", "centre's_charge": 1.69, "centre's_neighbours": [{"atoms": "Si3–H11", "group": "H, which leaves", "length_ang": 1.463, "bond_order": 0.85, "charge": -0.19}, {"atoms": "Si3–O2", "group": "O(Si)", "length_ang": 1.627, "bond_order": 0.73, "charge": -1.02, "hydrogen_bonds_accepted": 0, "angle_from_the_leaving_atom": 109}, {"atoms": "Si3–O4", "group": "O(Si)", "length_ang": 1.628, "bond_order": 0.73, "charge": -1.02, "hydrogen_bonds_accepted": 0, "angle_from_the_leaving_atom": 109}, {"atoms": "Si3–O6", "group": "O(Si)", "length_ang": 1.628, "bond_order": 0.73, "charge": -1.02, "hydrogen_bonds_accepted": 0, "angle_from_the_leaving_atom": 109}], "highest_filled_eV": -10.949, "lowest_empty_eV": 0.882}, "etchant_with_its_waters": {"molecules": "HF₂⁻ + 3 H₂O", "highest_filled_eV": -11.33, "imaginary_modes_counted_as_real_per_cm": ["52i"]}}, "mechanism": "associative: the centre takes a new group, and the bond breaks afterwards", "lowest_path_found": [{"point": "the reactants' complex", "molecules": "Si₄H₁₀O₃ + HF₂⁻ + 3 H₂O", "free_energy_at_25_C_kJ_per_mol": {"ωB97M-V": 47.0, "PBE0-D3(BJ)": 43.4, "r²SCAN-D4": 40.9, "LC-ωPBE-D3(BJ)": 48.6, "CCSD(T)": 53.3, "ωB97M-V in C-PCM": 44.9}, "energy_without_thermal_terms_by_ωB97M-V_kJ_per_mol": -25.6, "centre": "Si3", "centre's_charge": 1.67, "centre's_neighbours": [{"atoms": "Si3–H8", "group": "H, which leaves", "length_ang": 1.461, "bond_order": 0.86, "charge": -0.18}, {"atoms": "Si3–O2", "group": "O(Si)", "length_ang": 1.634, "bond_order": 0.73, "charge": -1.0, "hydrogen_bonds_accepted": 1, "angle_from_the_leaving_atom": 109}, {"atoms": "Si3–O4", "group": "O(Si)", "length_ang": 1.638, "bond_order": 0.71, "charge": -1.01, "hydrogen_bonds_accepted": 1, "angle_from_the_leaving_atom": 110}, {"atoms": "Si3–O6", "group": "O(Si)", "length_ang": 1.621, "bond_order": 0.75, "charge": -1.01, "hydrogen_bonds_accepted": 0, "angle_from_the_leaving_atom": 111}], "imaginary_modes_counted_as_real_per_cm": ["2i"]}, {"point": "saddle 1", "what": "Between the two ends of its descents, Si3–F10 forms and Si3–O12 forms.", "unstable_mode_per_cm": "74i", "that_mode_mostly_changes": ["Si3–O12"], "free_energy_at_25_C_kJ_per_mol": {"ωB97M-V": 87.6, "PBE0-D3(BJ)": 101.3, "r²SCAN-D4": 85.9, "LC-ωPBE-D3(BJ)": 101.9, "CCSD(T)": 102.5, "ωB97M-V in C-PCM": 84.4}, "energy_without_thermal_terms_by_ωB97M-V_kJ_per_mol": 2.6, "centre": "Si3", "centre's_charge": 1.59, "centre's_neighbours": [{"atoms": "Si3–H8", "group": "H, which leaves", "length_ang": 1.48, "bond_order": 0.81, "charge": -0.25}, {"atoms": "Si3–O2", "group": "O(Si)", "length_ang": 1.716, "bond_order": 0.59, "charge": -1.03, "hydrogen_bonds_accepted": 0, "angle_from_the_leaving_atom": 95}, {"atoms": "Si3–O4", "group": "O(Si)", "length_ang": 1.703, "bond_order": 0.61, "charge": -1.02, "hydrogen_bonds_accepted": 0, "angle_from_the_leaving_atom": 101}, {"atoms": "Si3–O6", "group": "O(Si)", "length_ang": 1.703, "bond_order": 0.61, "charge": -1.02, "hydrogen_bonds_accepted": 0, "angle_from_the_leaving_atom": 155}, {"atoms": "Si3–F10", "group": "F", "length_ang": 1.943, "bond_order": 0.32, "charge": -0.56, "hydrogen_bonds_accepted": 2, "angle_from_the_leaving_atom": 82}, {"atoms": "Si3–O12", "group": "OH₂", "length_ang": 2.269, "bond_order": 0.22, "charge": -0.72, "hydrogen_bonds_accepted": 0, "angle_from_the_leaving_atom": 78}]}, {"point": "intermediate 1", "what": "an adduct", "molecules": "Si₄H₁₂O₄F⁻ + HF + 2 H₂O", "free_energy_at_25_C_kJ_per_mol": {"ωB97M-V": 77.0, "PBE0-D3(BJ)": 87.7, "r²SCAN-D4": 70.8, "LC-ωPBE-D3(BJ)": 86.5, "CCSD(T)": 93.5, "ωB97M-V in C-PCM": 73.9}, "energy_without_thermal_terms_by_ωB97M-V_kJ_per_mol": -21.3, "centre": "Si3", "centre's_charge": 1.6, "centre's_neighbours": [{"atoms": "Si3–H8", "group": "H, which leaves", "length_ang": 1.497, "bond_order": 0.78, "charge": -0.28}, {"atoms": "Si3–O2", "group": "O(Si)", "length_ang": 1.794, "bond_order": 0.49, "charge": -1.01, "hydrogen_bonds_accepted": 1, "angle_from_the_leaving_atom": 92}, {"atoms": "Si3–O4", "group": "O(Si)", "length_ang": 1.733, "bond_order": 0.57, "charge": -1.02, "hydrogen_bonds_accepted": 0, "angle_from_the_leaving_atom": 95}, {"atoms": "Si3–O6", "group": "O(Si)", "length_ang": 1.813, "bond_order": 0.48, "charge": -0.94, "hydrogen_bonds_accepted": 1, "angle_from_the_leaving_atom": 171}, {"atoms": "Si3–F10", "group": "F", "length_ang": 1.708, "bond_order": 0.49, "charge": -0.65, "hydrogen_bonds_accepted": 0, "angle_from_the_leaving_atom": 92}, {"atoms": "Si3–O12", "group": "OH₂", "length_ang": 2.028, "bond_order": 0.33, "charge": -0.71, "hydrogen_bonds_accepted": 0, "angle_from_the_leaving_atom": 85}]}, {"point": "saddle 2", "what": "Between the two ends of its descents, Si3–O12 breaks.", "unstable_mode_per_cm": "65i", "that_mode_mostly_changes": ["Si3–O12"], "free_energy_at_25_C_kJ_per_mol": {"ωB97M-V": 70.9, "PBE0-D3(BJ)": 82.0, "r²SCAN-D4": 68.1, "LC-ωPBE-D3(BJ)": 81.1, "CCSD(T)": 86.8, "ωB97M-V in C-PCM": 69.0}, "energy_without_thermal_terms_by_ωB97M-V_kJ_per_mol": -13.7, "note": "By ωB97M-V, with the thermal terms, it lies under a neighbouring minimum, and so is no barrier from that side.", "centre": "Si3", "centre's_charge": 1.62, "centre's_neighbours": [{"atoms": "Si3–H8", "group": "H, which leaves", "length_ang": 1.481, "bond_order": 0.8, "charge": -0.26}, {"atoms": "Si3–O2", "group": "O(Si)", "length_ang": 1.711, "bond_order": 0.59, "charge": -1.01, "hydrogen_bonds_accepted": 0, "angle_from_the_leaving_atom": 158}, {"atoms": "Si3–O4", "group": "O(Si)", "length_ang": 1.832, "bond_order": 0.46, "charge": -0.94, "hydrogen_bonds_accepted": 1, "angle_from_the_leaving_atom": 89}, {"atoms": "Si3–O6", "group": "O(Si)", "length_ang": 1.7, "bond_order": 0.62, "charge": -1.02, "hydrogen_bonds_accepted": 0, "angle_from_the_leaving_atom": 101}, {"atoms": "Si3–F10", "group": "F", "length_ang": 1.719, "bond_order": 0.49, "charge": -0.64, "hydrogen_bonds_accepted": 0, "angle_from_the_leaving_atom": 91}, {"atoms": "Si3–O12", "group": "OH₂", "length_ang": 2.388, "bond_order": 0.18, "charge": -0.76, "hydrogen_bonds_accepted": 0, "angle_from_the_leaving_atom": 76}]}, {"point": "intermediate 2", "what": "an adduct", "molecules": "Si₄H₁₀O₃F⁻ + HF + 3 H₂O", "free_energy_at_25_C_kJ_per_mol": {"ωB97M-V": 44.9, "PBE0-D3(BJ)": 48.4, "r²SCAN-D4": 37.5, "LC-ωPBE-D3(BJ)": 52.9, "CCSD(T)": 53.7, "ωB97M-V in C-PCM": 43.2}, "energy_without_thermal_terms_by_ωB97M-V_kJ_per_mol": -43.8, "centre": "Si3", "centre's_charge": 1.65, "centre's_neighbours": [{"atoms": "Si3–H8", "group": "H, which leaves", "length_ang": 1.484, "bond_order": 0.81, "charge": -0.24}, {"atoms": "Si3–O2", "group": "O(Si)", "length_ang": 1.691, "bond_order": 0.65, "charge": -1.0, "hydrogen_bonds_accepted": 1, "angle_from_the_leaving_atom": 123}, {"atoms": "Si3–O4", "group": "O(Si)", "length_ang": 1.767, "bond_order": 0.52, "charge": -1.03, "hydrogen_bonds_accepted": 0, "angle_from_the_leaving_atom": 92}, {"atoms": "Si3–O6", "group": "O(Si)", "length_ang": 1.688, "bond_order": 0.65, "charge": -1.0, "hydrogen_bonds_accepted": 1, "angle_from_the_leaving_atom": 123}, {"atoms": "Si3–F9", "group": "F", "length_ang": 1.748, "bond_order": 0.45, "charge": -0.63, "hydrogen_bonds_accepted": 1, "angle_from_the_leaving_atom": 87}]}, {"point": "saddle 3", "what": "Between the two ends of its descents, Si3–H8 breaks and H23 moves from F10 to H8.", "unstable_mode_per_cm": "572i", "that_mode_mostly_changes": ["F10–H23", "H8–H23"], "free_energy_at_25_C_kJ_per_mol": {"ωB97M-V": 88.0, "PBE0-D3(BJ)": 90.5, "r²SCAN-D4": 68.5, "LC-ωPBE-D3(BJ)": 98.3, "CCSD(T)": 100.6, "ωB97M-V in C-PCM": 90.5}, "energy_without_thermal_terms_by_ωB97M-V_kJ_per_mol": 10.6, "centre": "Si3", "centre's_charge": 1.84, "centre's_neighbours": [{"atoms": "Si3–H8", "group": "H₂, which leaves", "length_ang": 1.741, "bond_order": 0.32, "charge": -0.24}, {"atoms": "Si3–O2", "group": "O(Si)", "length_ang": 1.651, "bond_order": 0.68, "charge": -1.01, "hydrogen_bonds_accepted": 1, "angle_from_the_leaving_atom": 88}, {"atoms": "Si3–O4", "group": "O(Si)", "length_ang": 1.646, "bond_order": 0.7, "charge": -1.01, "hydrogen_bonds_accepted": 0, "angle_from_the_leaving_atom": 81}, {"atoms": "Si3–O6", "group": "O(Si)", "length_ang": 1.641, "bond_order": 0.72, "charge": -1.01, "hydrogen_bonds_accepted": 0, "angle_from_the_leaving_atom": 87}, {"atoms": "Si3–F9", "group": "F", "length_ang": 1.689, "bond_order": 0.52, "charge": -0.61, "hydrogen_bonds_accepted": 0, "angle_from_the_leaving_atom": 176}], "other_changing_bonds": [{"atoms": "H8–H23", "length_ang": 0.937, "bond_order": 0.47}, {"atoms": "F10–H23", "length_ang": 1.231, "bond_order": 0.33}]}, {"point": "the products' complex", "molecules": "Si₄H₉O₃F₂⁻ + H₂ + 3 H₂O", "free_energy_at_25_C_kJ_per_mol": {"ωB97M-V": -75.9, "PBE0-D3(BJ)": -55.1, "r²SCAN-D4": -80.7, "LC-ωPBE-D3(BJ)": -59.7, "CCSD(T)": -71.3, "ωB97M-V in C-PCM": -79.1}, "energy_without_thermal_terms_by_ωB97M-V_kJ_per_mol": -139.9, "centre": "Si3", "centre's_charge": 1.93, "centre's_neighbours": [{"atoms": "Si3–H8", "group": "H₂, which leaves", "length_ang": 3.438, "bond_order": 0, "charge": -0.01}, {"atoms": "Si3–O2", "group": "O(Si)", "length_ang": 1.675, "bond_order": 0.66, "charge": -1.0, "hydrogen_bonds_accepted": 1}, {"atoms": "Si3–O4", "group": "O(Si)", "length_ang": 1.661, "bond_order": 0.69, "charge": -1.01, "hydrogen_bonds_accepted": 0}, {"atoms": "Si3–O6", "group": "O(Si)", "length_ang": 1.675, "bond_order": 0.66, "charge": -1.0, "hydrogen_bonds_accepted": 1}, {"atoms": "Si3–F9", "group": "F", "length_ang": 1.688, "bond_order": 0.51, "charge": -0.64, "hydrogen_bonds_accepted": 0}, {"atoms": "Si3–F10", "group": "F", "length_ang": 1.764, "bond_order": 0.43, "charge": -0.62, "hydrogen_bonds_accepted": 0}]}], "barrier": {"at_25_C_kJ_per_mol": {"ωB97M-V": 88.0, "PBE0-D3(BJ)": 101.3, "r²SCAN-D4": 85.9, "LC-ωPBE-D3(BJ)": 101.9, "CCSD(T)": 102.5, "ωB97M-V in C-PCM": 90.5}, "range_over_the_methods_kJ_per_mol": 16.6, "that_range_as_percent_of_ωB97M-V's_barrier": 19, "by_ωB97M-V_it_runs": "from the separate reactants to saddle 3", "its_parts_by_ωB97M-V_kJ_per_mol": {"energy_in_a_vacuum": -34.1, "the_continuum": 44.8, "zero_point_energy": 7.3, "thermal_enthalpy": -7.1, "minus_T_times_entropy": 77.1}, "the_same_rise_by_the_structures'_B3LYP-D4_kJ_per_mol": 109.5}, "rates": [{"celsius": 25, "barrier_by_ωB97M-V_kJ_per_mol": 88.0, "log10_of_the_rate_per_second_with_1_mol_per_L_of_etchant": {"ωB97M-V": -2.6, "PBE0-D3(BJ)": -5.0, "r²SCAN-D4": -2.3, "LC-ωPBE-D3(BJ)": -5.1, "CCSD(T)": -5.2, "ωB97M-V in C-PCM": -3.1}, "log10_of_the_dilute_rate_constant_from_the_separate_reactants_by_ωB97M-V_L_per_mol_s": -2.6}, {"celsius": 80, "barrier_by_ωB97M-V_kJ_per_mol": 100.9, "log10_of_the_rate_per_second_with_1_mol_per_L_of_etchant": {"ωB97M-V": -2.1, "PBE0-D3(BJ)": -4.0, "r²SCAN-D4": -1.7, "LC-ωPBE-D3(BJ)": -4.1, "CCSD(T)": -4.2, "ωB97M-V in C-PCM": -2.4}}], "net_reaction": {"about": "That bond's reaction with the neutral reagent, between separate molecules in the continuum with no explicit water, each at 1 mol/L but for water, which is pure. Against eight measured equilibria, ωB97M-V's net reactions are 28 kJ/mol (109%) too favourable for the four in which HF replaces a borate's OH, and 6 (47%) off on average for the rest. Against the NBS tables (Wagman et al., J. Phys. Chem. Ref. Data 11, Suppl. 2, 1982), ωB97M-V in SMD hydrates a lone HF 14 kJ/mol (43%) too weakly, and a water 4 kJ/mol (16%) too strongly, which by itself makes the side with HF too high.", "smiles": "F + [SiH3]O[SiH](O[SiH3])O[SiH3] >> F[Si](O[SiH3])(O[SiH3])O[SiH3] + [H][H]", "free_energy_at_25_C_kJ_per_mol": {"ωB97M-V": -117.5, "PBE0-D3(BJ)": -108.8, "r²SCAN-D4": -126.5, "LC-ωPBE-D3(BJ)": -111.9, "CCSD(T)": -118.0, "ωB97M-V in C-PCM": -123.5}, "energy_without_thermal_terms_by_ωB97M-V_kJ_per_mol": -113.9}, "other_saddles_or_held_points": {"about": "These are the structures' own B3LYP-D4 energies, with no thermal terms, above the reactants' complex. None is on the paths above.", "list": [{"between": ["the reactants' complex", "an adduct"], "is_a_saddle": true, "energy_kJ_per_mol": 27.4, "changing_bonds_ang": ["Si–O 2.32"]}, {"between": ["intermediate 2", "an adduct"], "is_a_saddle": true, "energy_kJ_per_mol": 54.9, "changing_bonds_ang": ["Si–F 2.11", "F–H 1.18", "O–H 1.03", "O–H 1.17", "O–H 1.53"]}, {"between": ["intermediate 2", "an adduct"], "is_a_saddle": true, "energy_kJ_per_mol": 55.3, "changing_bonds_ang": ["Si–O 2.05", "O–H 1.23", "F–H 1.41", "O–H 1.04", "O–H 1.19"]}, {"between": ["intermediate 2", "an adduct"], "is_a_saddle": true, "energy_kJ_per_mol": 55.7, "changing_bonds_ang": ["Si–F 2.23", "F–H 1.13", "O–H 1.22"]}, {"between": ["intermediate 1", "an adduct"], "is_a_saddle": true, "energy_kJ_per_mol": 57.6, "changing_bonds_ang": ["O–H 1.20", "F–H 1.38", "O–H 1.05", "O–H 1.22"]}, {"between": ["the products' complex", "an adduct"], "is_a_saddle": true, "energy_kJ_per_mol": 71.8, "changing_bonds_ang": ["Si–H 1.63", "H–H 1.03", "O–H 1.03", "O–H 1.18", "O–H 1.52"]}, {"between": ["the products' complex", "an adduct"], "is_a_saddle": true, "energy_kJ_per_mol": 73.1, "changing_bonds_ang": ["Si–H 1.66", "H–H 1.01", "O–H 1.21"]}, {"between": ["an adduct", "an adduct"], "is_a_saddle": true, "energy_kJ_per_mol": 89.7, "changing_bonds_ang": ["O–H 2.01"]}]}, "starts_in_the_search": 8160, "series": ["Si–H, with SiH₃ or OSiH₃ on the centre, in which what changes is the number of OSiH₃ groups on the centre", "Si(OSiH₃)₃–H with each etchant"], "structures_ang": {"the separate cluster": ["Si 1.276 -0.475 -2.249", "O 0.045 0.480 -1.705", "Si -1.075 0.769 -0.561", "O -0.399 1.595 0.669", "Si 0.950 1.862 1.581", "O -1.669 -0.642 -0.009", "Si -1.509 -1.902 1.044", "H 1.302 -1.741 -1.478", "H 2.558 0.246 -2.074", "H 1.051 -0.760 -3.684", "H -2.163 1.560 -1.137", "H 2.108 1.162 0.973", "H 0.714 1.347 2.949", "H 1.207 3.319 1.628", "H -1.102 -3.111 0.291", "H -2.815 -2.134 1.702", "H -0.480 -1.574 2.061"], "the reactants' complex": ["Si 2.360 0.794 -0.325", "O 0.753 0.919 0.086", "Si -0.360 0.144 0.998", "O -0.221 -1.467 0.734", "Si 0.309 -2.827 1.532", "O -0.098 0.429 2.572", "Si 0.809 1.061 3.797", "H -1.690 0.600 0.599", "F -3.139 1.675 -2.029", "F -3.341 -0.598 -2.101", "O -0.576 2.426 -2.088", "O -0.959 -1.802 -2.094", "O 0.479 0.180 -3.462", "H 3.181 0.997 0.892", "H 2.644 1.848 -1.320", "H 2.626 -0.550 -0.886", "H 0.243 -3.944 0.567", "H -0.567 -3.092 2.696", "H 1.703 -2.616 1.988", "H 1.616 2.193 3.284", "H -0.111 1.528 4.858", "H 1.703 0.006 4.328", "H -3.243 0.540 -2.064", "H -1.530 2.173 -2.039", "H -0.195 2.117 -1.248", "H -0.684 -1.811 -1.160", "H -1.855 -1.387 -2.084", "H 0.131 1.002 -3.052", "H 0.011 -0.539 -2.978"], "saddle 1": ["Si 0.300 3.437 0.358", "O 0.383 1.954 1.016", "Si 0.143 0.334 0.504", "O -0.223 -0.314 2.036", "Si -0.410 -1.826 2.620", "O -1.436 0.569 -0.089", "Si -2.851 0.907 0.644", "H 1.582 0.012 0.388", "F -2.009 -2.389 -1.279", "F -0.028 -1.428 -0.297", "O 2.700 -0.345 -2.666", "O 0.592 1.013 -1.614", "O 2.248 -2.575 -1.143", "H -0.879 3.609 -0.532", "H 1.519 3.778 -0.425", "H 0.186 4.431 1.460", "H -1.582 -2.526 2.034", "H 0.796 -2.667 2.391", "H -0.626 -1.722 4.086", "H -3.837 1.273 -0.405", "H -3.385 -0.259 1.397", "H -2.736 2.046 1.594", "H -0.166 0.844 -2.193", "H 2.637 -1.189 -2.152", "H 3.542 0.053 -2.398", "H -1.228 -1.958 -0.867", "H 1.362 0.535 -2.020", "H 1.394 -2.230 -0.795", "H 2.013 -3.366 -1.653"], "intermediate 1": ["Si -1.831 2.156 0.815", "O -0.860 0.837 0.926", "Si -1.031 -0.648 -0.065", "O -1.841 0.170 -1.361", "Si -1.406 0.635 -2.858", "O 0.621 -0.297 -0.724", "Si 1.600 0.972 -0.299", "H -2.283 -1.046 0.651", "F 1.833 -1.987 -1.923", "F -0.941 -2.153 -0.869", "O 0.211 0.299 3.343", "O -0.069 -1.633 1.423", "O 2.136 -2.988 0.634", "H -1.529 3.013 1.992", "H -3.272 1.794 0.867", "H -1.592 2.965 -0.405", "H -0.393 1.724 -2.857", "H -2.615 1.148 -3.556", "H -0.854 -0.488 -3.664", "H 2.811 0.818 -1.147", "H 2.031 0.912 1.117", "H 1.014 2.298 -0.591", "H 0.150 -1.080 2.211", "H 1.116 0.642 3.396", "H -0.165 0.700 2.521", "H 1.256 -1.274 -1.444", "H 0.768 -2.103 1.156", "H 2.953 -2.642 1.024", "H 2.185 -2.743 -0.314"], "saddle 2": ["Si 1.666 -2.154 -0.808", "O 0.878 -0.814 -0.317", "Si 0.277 -0.267 1.188", "O -0.195 1.257 0.287", "Si 0.193 1.580 -1.294", "O 1.693 0.359 1.889", "Si 3.007 1.211 1.448", "H -0.723 0.082 2.224", "F -1.772 2.668 1.347", "F 0.449 -1.842 1.855", "O -1.786 -1.922 -2.365", "O -1.764 -1.165 0.332", "O -3.691 0.827 0.712", "H 0.801 -3.362 -0.784", "H 2.098 -1.926 -2.212", "H 2.875 -2.430 0.011", "H -0.306 2.962 -1.532", "H 1.653 1.583 -1.540", "H -0.485 0.694 -2.267", "H 2.658 2.599 1.041", "H 3.930 1.288 2.610", "H 3.733 0.574 0.317", "H -2.468 -0.486 0.432", "H -1.190 -1.334 -2.857", "H -1.401 -2.805 -2.476", "H -1.038 2.046 0.888", "H -1.746 -1.394 -0.624", "H -3.105 1.556 1.013", "H -4.243 0.616 1.480"], "intermediate 2": ["Si 0.851 -0.471 2.342", "O -0.208 -0.223 1.088", "Si -0.167 0.978 -0.101", "O 1.369 1.599 0.514", "Si 1.920 3.055 0.997", "O 0.550 0.485 -1.547", "Si 2.138 0.603 -2.007", "H -0.821 2.300 0.065", "F -1.701 0.393 -0.702", "F -3.332 -3.135 0.530", "O -0.564 -1.886 -2.524", "O -1.042 -2.642 0.033", "O -3.912 -0.379 0.725", "H 0.285 -1.611 3.105", "H 0.935 0.702 3.241", "H 2.203 -0.852 1.872", "H 1.227 3.527 2.227", "H 1.733 4.093 -0.052", "H 3.371 2.940 1.292", "H 2.195 0.025 -3.372", "H 3.037 -0.182 -1.129", "H 2.600 2.009 -2.076", "H -2.339 -2.931 0.302", "H -1.380 -1.745 -3.028", "H -0.267 -0.984 -2.262", "H -0.817 -1.777 0.455", "H -0.917 -2.470 -0.939", "H -3.826 -1.351 0.711", "H -3.120 -0.069 0.240"], "saddle 3": ["Si -1.647 0.086 2.298", "O -1.010 0.228 0.779", "Si -0.591 -0.798 -0.445", "O -1.084 -2.366 -0.358", "Si -2.323 -3.256 -1.000", "O 0.611 -0.332 -1.460", "Si 0.694 0.459 -2.909", "H 0.660 -1.427 0.590", "F -1.840 -0.309 -1.471", "F 2.334 -0.233 1.269", "O 2.839 1.921 -0.264", "O 0.288 2.825 0.416", "O 1.459 1.810 2.894", "H -0.744 -0.707 3.165", "H -1.819 1.450 2.839", "H -2.962 -0.596 2.215", "H -3.634 -2.720 -0.564", "H -2.163 -4.639 -0.498", "H -2.254 -3.256 -2.481", "H 2.132 0.681 -3.193", "H -0.002 1.765 -2.842", "H 0.101 -0.367 -3.987", "H 1.369 -0.876 0.858", "H 3.134 1.669 -1.151", "H 2.723 1.073 0.226", "H -0.233 2.001 0.433", "H 1.157 2.555 0.042", "H 1.013 2.329 2.196", "H 1.790 1.029 2.403"], "the products' complex": ["Si -2.445 1.859 0.575", "O -1.622 0.618 -0.151", "Si -0.354 -0.331 0.394", "O -0.654 -1.697 1.291", "Si -0.805 -1.994 2.903", "O 1.223 0.143 0.086", "Si 2.272 1.082 0.958", "H 2.259 -2.420 1.188", "F -0.383 -1.221 -1.041", "F -0.318 0.625 1.876", "O -2.225 0.459 -2.867", "O 2.156 -0.468 -2.474", "O 0.283 0.912 -4.068", "H -1.563 3.019 0.843", "H -3.100 1.419 1.829", "H -3.491 2.270 -0.392", "H -1.031 -3.453 3.048", "H 0.424 -1.629 3.649", "H -1.965 -1.275 3.485", "H 2.539 0.510 2.297", "H 3.536 1.095 0.182", "H 1.779 2.473 1.089", "H 3.023 -0.035 -2.487", "H 1.811 -0.311 -1.566", "H -2.527 -0.432 -3.096", "H -0.586 0.735 -3.644", "H -2.007 0.411 -1.908", "H 2.833 -2.793 1.517", "H 0.937 0.430 -3.516"]}, "run_times": ["search by a learned potential (OrbMol-v2) plus a model of solvation (29 atoms): 824 s on 32 vCPUs (Intel Xeon).", "convergence of saddles, with the descents to their ends, by B3LYP-D4 in C-PCM water, in PySCF, 15 runs (29 atoms): 93 to 2,162 s each on 16 vCPUs (AMD EPYC, Intel Xeon).", "relaxation of the lowest candidates by B3LYP-D4 in C-PCM water, in PySCF, 5 runs (29 atoms): 268 to 698 s each on 16 vCPUs (AMD EPYC, Intel Xeon).", "vibrations by B3LYP-D4 in C-PCM water, in PySCF, 8 runs (29 atoms): 581 to 688 s each on 32 vCPUs (AMD EPYC, Intel Xeon).", "search by a learned potential (OrbMol-v2) plus a model of solvation, 3 runs (12 to 17 atoms): 192 to 333 s each on 16 vCPUs (AMD EPYC).", "relaxation of the lowest candidates by B3LYP-D4 in C-PCM water, in PySCF, 2 runs (17 atoms): 175 to 213 s each on 8 vCPUs (AMD EPYC).", "vibrations by B3LYP-D4 in C-PCM water, in PySCF, 2 runs (17 atoms): 191 to 227 s each on 16 vCPUs (AMD EPYC).", "relaxation of the lowest candidates by B3LYP-D4 in C-PCM water, in PySCF, 3 runs (2 to 12 atoms): 12 to 105 s each on 4 vCPUs (AMD EPYC).", "vibrations by B3LYP-D4 in C-PCM water, in PySCF, 3 runs (2 to 12 atoms): 4 to 189 s each on 4 vCPUs (AMD EPYC).", "search by a learned potential (OrbMol-v2) plus a model of solvation, 2 runs (2 atoms): 11 to 13 s each on 4 vCPUs (AMD EPYC).", "def2-TZVPD single points in PySCF, in four functionals in SMD water, and in ωB97M-V also in C-PCM and a vacuum, 7 runs (29 atoms): 516 to 747 s each on 8 vCPUs (AMD EPYC, Intel Xeon).", "def2-TZVPD single points in PySCF, in four functionals in SMD water, and in ωB97M-V also in C-PCM and a vacuum, 5 runs (2 to 17 atoms): 5 to 277 s each on 4 vCPUs (AMD EPYC, Intel Xeon)."]}